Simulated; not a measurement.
{"formula": "CrSi", "space_group": "P2_13", "property": "relaxed structure and ground state", "method": {"name": "r²SCAN+D4", "program": "dft", "in_general": "The crystal is relaxed with density functional theory in a plane-wave PAW code, using r²SCAN+D4, with spin. That is r²SCAN, a meta-GGA functional, with the D4 correction for dispersion forces. DFT starts from a learned potential's guess (PET-MAD or PET-OMat) where that lies near the starting structure, and from the starting structure too where the guess goes far. A few collinear magnetic orders are tried wherever a moment survives, and the relaxation keeps the starting symmetry unless such an order lowers it. All this is at 0 K, for perfectly ordered crystals, without zero-point energy, spin–orbit coupling or a Hubbard U. D4 adds an attraction between pairs of atoms, whose strength goes by their elements, their numbers of neighbours and their estimated charges, and a term for triples. For many elements the pairs' strength can change abruptly with the number of neighbours, which put steps of up to 40 meV per atom in the energies of their measured crystals as we scaled the cells. Such steps turned up with Be, Na, Mg, K, Ca, Cr, Mn, Fe, Co, Ni, Rb, Sr, Tc, Ru, Pd, In, Sn, Cs, Ba, Eu, Re, Os, Tl and Pb, though seldom with some of them. Smaller ones, of up to about 7 meV per atom, also turned up with some of the other elements, most often Mo and W.", "caveats": ["In our tests, without D4, r²SCAN made most magnetic metals' net moments too large, a few by over half. A weak moment can be several times too large, and even a large one may not be real.", "r²SCAN puts the magnetic metals Cr, Fe and Co too low in energy beside many of their compounds, so one that has been made can seem unstable, most of all where that element is among its competing phases. In our tests, the formation energies of CoSb, Co₂P, Zr₂Co, HfCo₂, FeGe, FeSi and Cr₃Si lay about 0.1 to 0.2 eV per atom above measured ones, but those of Pt's alloys with Cr or Fe (CrPt₃, FePt, FePt₃ and Fe₃Pt) lay about as far below."]}, "notes": ["r²SCAN puts the magnetic metals Cr, Fe and Co too low in energy beside many of their compounds, so one that has been made can seem unstable, most of all where that element is among its competing phases. In our tests, the formation energies of CoSb, Co₂P, Zr₂Co, HfCo₂, FeGe, FeSi and Cr₃Si lay about 0.1 to 0.2 eV per atom above measured ones, but those of Pt's alloys with Cr or Fe (CrPt₃, FePt, FePt₃ and Fe₃Pt) lay about as far below.", "In our tests, without D4, r²SCAN made most magnetic metals' net moments too large, a few by over half. A weak moment can be several times too large, and even a large one may not be real.", "The dispersion term of r²SCAN+D4 can change abruptly with an atom's number of neighbours. As we scaled measured crystals' cells, this put steps of up to 41 meV per atom in the energies of some with Cr. We didn't check this crystal or its elements' references for such a step. One could make its cell and energy wrong."], "structure": {"cell": {"a": 4.602}, "sites": [["Cr", "4a", 0.1112, 0.1112, 0.1112], ["Si", "4a", 0.4038, 0.4038, 0.4038]], "relaxed_in": "r²SCAN+D4", "starting_structure": "a measured one from the Crystallography Open Database", "before_relaxation": {"space_group": "P2_13", "cell": {"a": 4.62}, "sites": [["Cr", "4a", 0.114, 0.114, 0.114], ["Si", "4a", 0.404, 0.404, 0.404]]}}, "values": {"volume_Å3_per_atom": 12.18, "density_g_per_cm3": 5.46, "formation_energy_eV_per_atom": -0.207, "band_gap_eV": 0.0, "magnetic_order": "ferrimagnetic", "net_spin_moment_μB_per_formula_unit": 0.6, "largest_atomic_spin_moment_μB": 1.95}, "measured": ["Measured at an unlisted temperature: a = 4.620 Å (Arkiv foer Kemi, Mineralogi och Geologi, A 11, 1, 1934; COD 1010034). Cells that old were often given in kX units, and so may be 0.2% too short. The relaxed volume is 1.2% smaller. In the measured cell, the relaxed fractional coordinates put every atom within 0.03 Å of its measured place."], "notes_on_the_results": {"notes": ["Relaxed CrSi: space group P2_13, 8 atoms in the primitive cell, 12.18 Å³ per atom, 5.46 g/cm³", "Neighbours: Cr has 7 Si (1 at 2.33, 3 at 2.43 and 3 at 2.56 Å) and 6 Cr at 2.82 Å. Si has 7 Cr (1 at 2.33, 3 at 2.43 and 3 at 2.56 Å). The shortest Si–Si distance is 2.84 Å.", "Formation energy: −0.207 eV per atom, from antiferromagnetic bcc Cr (space group Im-3m) and Si (space group Fd-3m).", "Magnetism: undecided, since the lowest states are too close to rank with confidence. One has opposed spins and no net moment, and the results here are for another, which is ferrimagnetic, with a net moment of 0.60 μB per formula unit (μ₀M = 0.286 T). Spins are opposed in half of the Cr–Cr pairs at 2.82 Å. The moments within atomic spheres, whose radii are about 0.4 of each atom's shortest bond and so grow with it, are Cr 1.44 and −1.95; Si −0.04 μB.", "This is the lowest state found from 16 collinear starts. On the structure relaxed from parallel spins, rougher runs with fewer k-points give the states these energies in meV per Cr, by the share of Cr–Cr pairs that are opposed: 1/3 at 2.81 Å and 1/3 at 4.58 Å, −1.4; this order (half at 2.81 Å and none at 4.58 Å), −0.5; parallel (1.2 μB on Cr), 0; half at 2.81 Å and all at 4.58 Å, +2.0. With each relaxed and with the full k-points, this state lies 15.4 meV per Cr below parallel spins. The order that is lowest in the list ends 2.8 meV per Cr above this one. The list leaves out further states, from +5.5 up.", "This order strains the crystal by up to 0.7% and shifts atoms by up to 0.05 Å, which is averaged out in the structure above.", "Band gap (r²SCAN+D4): none, so it is a metal. The density of states at the Fermi level, averaged over about 0.1 eV, is 0.40 per eV per atom. Its spin polarisation is 8%, in favour of the minority spin."], "on_the_method": {"caveats": ["Its ground state is ferrimagnetic by opposed spins, unequal in size or number, on sites that are all alike in the starting structure."]}}, "run_times": {"this_calculation": ["r²SCAN+D4 single point, 9 runs (8 atoms): from 4 s (432 k-points, light settings) to 12 s (1,024 k-points, spin-polarised) on 4 vCPUs (AMD EPYC), summing to 70 s.", "r²SCAN+D4 single point, 14 runs (spin-polarised): from 6 s (16 atoms, 6×6×6 k-mesh, light settings) to 42 s (16 atoms, 512 k-points) on 16 vCPUs, summing to 4.5 min.", "r²SCAN+D4 relaxation, 8 runs (spin-polarised): from 6 s (8 atoms, 432 k-points, 5 steps) to 79 s (16 atoms, 196 k-points, 7 steps) on 16 vCPUs, summing to 3.7 min.", "r²SCAN+D4 single point (16 atoms, 216 k-points, spin-polarised, light settings): 45 s on 16 vCPUs (AMD EPYC).", "r²SCAN+D4 single point with band energies (8 atoms, 1,024 k-points, bands at 342 k-points, spin-polarised): 19 s on 16 vCPUs (AMD EPYC).", "Together these used 2.5 vCPU-hours."]}}